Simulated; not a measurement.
{"formula": "Ti2In", "space_group": "Cmcm", "property": "altermagnetism and spin splitting", "method": {"name": "r²SCAN", "program": "dft", "known_error": "Its classing of a given order agreed with a second analysis for all 137 antiferromagnets in our tests, so it is as sure as the calculated order and structure."}, "caution": "The crystal's structure or ground state is in some doubt; see the notes after the results.", "values": {"is_altermagnet": false, "largest_spin_moment_within_a_sphere_μB": 0.97}, "structure": {"cell": {"a": 3.164, "b": 14.681, "c": 4.823}, "sites": [["Ti", "4c", 0, 0.0684, 0.25], ["Ti", "4c", 0, 0.7302, 0.25], ["In", "4c", 0, 0.3949, 0.25]], "relaxed_in": "r²SCAN", "starting_structure": "a calculated one from the Open Quantum Materials Database"}, "ground_state": {"method": "r²SCAN", "program": "dft", "energy_above_hull_meV_per_atom": 0, "magnetic_order": "antiferromagnetic"}, "notes_on_the_results": {"notes": ["In the calculated order, spins are opposed in half of the Ti1–Ti2 pairs at 2.85 Å and in half of the Ti2–Ti2 pairs at 2.94 Å. An element's sites are numbered as they come in the structure. The real crystal's pattern can be another.", "It isn't an altermagnet, since a translation takes one spin's atoms to the other's, which makes the two spins' bands the same at every k-point. None of the orders that were searched is one.", "The remaining notes are on the crystal's structure and ground state.", "Only some starts reach its moments, and DFT often gives such a metal moments that the real one lacks, so this one's may not be real.", "In its magnetic order, a distortion strains the crystal by up to 0.5% and shifts atoms by up to 0.02 Å, which is averaged out in the structure that is given."]}}